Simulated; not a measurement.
{"property": "core-level binding energies and their shifts (XPS)", "surface": "α-cristobalite SiO₂(101) with 4.9 Cl per nm²", "species": "The face's own top atoms, with nothing added.", "structure_from": "r²SCAN+rVV10 in our DFT code relaxed it.", "series": ["Core levels of α-cristobalite SiO₂(101), changing how the surface is ended"], "slab": "The slab was cut from the bulk crystal, with two sheets of tetrahedra. Its lowest layers are held at the bulk's places, and their cut bonds are capped with H. Its top was annealed with the learned potential PET-MAD-S 1.6, and r²SCAN+rVV10 then chose among several forms. Here its cell has 56 O, 32 Si, 8 H and 8 Cl in all, on 1.63 nm².", "definition": "A binding energy is the energy that takes one electron out of that atom's core shell, with the other electrons relaxed and the nuclei held, as in the main line of an X-ray photoelectron spectrum (XPS). It counts from the clean face's vacuum level, with the substrate's own lines held where they are on the clean face, as spectra are aligned in practice. A measured spectrum counts from the sample's Fermi level, and so lies several eV lower, so it's the distances between the lines here, the substrate's included, that compare with one. A shift is this line less the other, so that a positive one is a higher binding energy. Its initial-state part is the change in the depth of the shell's Kohn–Sham level without a hole, and its final-state part is the rest, which is negative where the hole is better screened. Satellites, multiplets and vibrations are left out.", "method": "Plane-wave PAW DFT in VASP 6.6.1, in r²SCAN, HSE06 and PBEsol, all on that one structure, with a cutoff of 450 eV, real-space projectors, Gaussian smearing of 0.05 eV, the Γ point, and the Coulomb kernel cut off across the vacuum. The PAW files are O, Si_GW, H and Cl_GW. Each energy is the difference of two self-consistent total energies, with and without the hole (ΔSCF). The hole is spherical and has no spin, and the rest of the core is frozen. The runs have no spin. The electron leaves the slab. Our own classical correction turns the thin slab, with a hole in every cell, into a thick solid with one hole. It treats the hole as a charge in a layered dielectric (after Komsa and Pasquarello, Phys. Rev. Lett. 110, 095505, 2013), whose permittivity is the slab's own answer to a field in r²SCAN. With a hole the bands' fillings are held, with few or no empty bands, so VASP's warnings of too few bands and of their order are expected. The energy is minimised until a step gains under 3 meV, or for at most 16 steps (twice, if those still gain over 30), in PBEsol from the ground state's orbitals, and then in each other functional from the last one's. That aims at the state which grows out of the ground state, though where the hole pulls an empty level down, electrons can drift into it. Charges are Bader's, from critic2, and count the hole's own. They're only a rough guide to a shift, since a hole makes its atom's basin swell, and the border between two atoms of one element moves easily. A bond here is a distance within about 0.4 Å of the sum of two covalent radii.", "scale": "The calculation gives only differences, so each functional is made to match one measured line of each element, which no shift depends on: Cl 2p3/2 at 207.39 eV in HCl gas (as given by Beach, 1985); Si 2p3/2 at 107.1 eV in SiH4 gas (our estimate from the 107.3 eV that Ozaki et al., 2016 give for Si 2p, which we take for the doublet's centre); O 1s at 539.9 eV in H2O gas (as given by Ozaki et al., 2016).", "known_errors": "Our lab check was on OH, water and small molecules on oxides, half of them on TiO₂. r²SCAN missed 14 measured shifts between two lines of one element in one sample by 0.30 eV on average, or 11% of their mean size (HSE06 by 0.31 eV and PBEsol by 0.29 eV), and by 1.1 at most, and had the right sign in 14 of the 14 of 0.2 eV or more. It missed 4 distances between lines of unlike elements by 0.34 eV on average, or 0.16% (HSE06 by 0.26 eV and PBEsol by 0.53 eV), and by 0.5 at most. That met our own marks. It had no case like this one, with such a species on this sort of substrate, so these values' errors may be larger. On the molecules by which we chose the PAW files, r²SCAN's shifts differed on average from those of all-electron PySCF, whose whole core relaxes, by 0.09 eV for Cl (3%; 7 molecules; 0.03 eV in the final-state part alone), 0.18 eV for Si (7%; 6 molecules; 0.11 eV in the final-state part alone) and 0.03 eV for O (2%; 8 molecules; 0.05 eV in the final-state part alone). In tests on a few insulators and semiconductors, a line moved by 0.03 eV on average and 0.16 at most with the holes twice as far apart, at the same coverage (21 holes, in PBEsol); by 0.03 eV on average and 0.10 at most with a thicker slab (9 holes, in PBEsol); by 0.01 eV on average and 0.08 at most with a finer k-mesh (15 holes, in PBEsol); by 0.03 eV on average and 0.13 at most with a cutoff of 600 eV and exact projectors (9 holes, in r²SCAN). Between our thin slabs of one compound, the distance of the substrate's own lines from each other varies by up to about 0.4 eV (0.7 in SrTiO₃). A line also depends on its structure: bonds 0.02 Å shorter moved one molecule's Hf 4f by 0.22 eV.", "substrate": {"about": "Its own lines are of a hole on one atom near the clean slab's middle, which is only 5 Å under its outermost atoms, moved by their initial-state shifts to the mean of that element's atoms there.", "binding_energy_eV": {"Si 2p3/2": {"r²SCAN": 109.04, "HSE06": 109.07, "PBEsol": 108.77}, "O 1s": {"r²SCAN": 538.46, "HSE06": 538.41, "PBEsol": 538.41}}, "electronic_permittivity_in_the_slab's_middle_in_r²SCAN": 2.2}, "lines": [{"line": "Cl 2p3/2", "atom": "Cl1", "which_is": "Cl bonded to Si", "atoms_like_it_with_itself": 4, "bond_lengths_ang": {"Si": [2.02]}, "height_over_the_clean_face's_outermost_heavy_atom_ang": 0.0, "binding_energy_eV": {"r²SCAN": 205.94, "HSE06": 205.95, "PBEsol": 205.9}, "in_r²SCAN": {"bader_charge_without_and_with_the_hole_e": [-0.75, 0.06], "correction_for_the_hole's_images_already_included_eV": 2.02}}, {"line": "Si 2p3/2", "atom": "Si2", "which_is": "Si bonded to 3 O and Cl", "atoms_like_it_with_itself": 4, "bond_lengths_ang": {"O": [1.61, 1.61, 1.62], "Cl": [2.02]}, "height_over_the_clean_face's_outermost_heavy_atom_ang": -1.9, "binding_energy_eV": {"r²SCAN": 109.19, "HSE06": 109.23, "PBEsol": 108.92}, "shifts": [{"from": "the substrate's own line", "eV": {"r²SCAN": 0.15, "HSE06": 0.16, "PBEsol": 0.15}, "initial-state_part_in_r²SCAN_eV": 0.19, "final-state_part_in_r²SCAN_eV": -0.04}], "in_r²SCAN": {"bader_charge_without_and_with_the_hole_e": [3.17, 3.25], "correction_for_the_hole's_images_already_included_eV": 1.93}}, {"line": "O 1s", "atom": "O3", "which_is": "O bonded to 2 Si", "atoms_like_it_with_itself": 4, "bond_lengths_ang": {"Si": [1.61, 1.61]}, "height_over_the_clean_face's_outermost_heavy_atom_ang": -1.9, "binding_energy_eV": {"r²SCAN": 538.5, "HSE06": 538.46, "PBEsol": 538.46}, "shifts": [{"from": "the substrate's own line", "eV": {"r²SCAN": 0.04, "HSE06": 0.05, "PBEsol": 0.06}, "initial-state_part_in_r²SCAN_eV": -0.07, "final-state_part_in_r²SCAN_eV": 0.11}], "in_r²SCAN": {"bader_charge_without_and_with_the_hole_e": [-1.61, -0.89], "correction_for_the_hole's_images_already_included_eV": 1.92}}, {"line": "Si 2p3/2", "atom": "Si4", "which_is": "Si bonded to 4 O", "atoms_like_it_with_itself": 4, "bond_lengths_ang": {"O": [1.61, 1.61, 1.62, 1.62]}, "height_over_the_clean_face's_outermost_heavy_atom_ang": -2.9, "binding_energy_eV": {"r²SCAN": 109.1, "HSE06": 109.13, "PBEsol": 108.83}, "why_no_shift": "In this thin slab it's one of the atoms that set the substrate's own line.", "in_r²SCAN": {"bader_charge_without_and_with_the_hole_e": [3.24, 3.52], "correction_for_the_hole's_images_already_included_eV": 1.89}}, {"line": "Cl 2p3/2", "atom": "Cl5", "which_is": "Cl bonded to Si", "atoms_like_it_with_itself": 4, "bond_lengths_ang": {"Si": [2.02]}, "height_over_the_clean_face's_outermost_heavy_atom_ang": -0.4, "binding_energy_eV": {"r²SCAN": 205.95, "HSE06": 205.95, "PBEsol": 205.88}, "in_r²SCAN": {"bader_charge_without_and_with_the_hole_e": [-0.75, 0.04], "correction_for_the_hole's_images_already_included_eV": 1.98}}, {"line": "Si 2p3/2", "atom": "Si6", "which_is": "Si bonded to 3 O and Cl", "atoms_like_it_with_itself": 4, "bond_lengths_ang": {"O": [1.61, 1.61, 1.61], "Cl": [2.02]}, "height_over_the_clean_face's_outermost_heavy_atom_ang": -2.4, "binding_energy_eV": {"r²SCAN": 109.21, "HSE06": 109.25, "PBEsol": 108.93}, "shifts": [{"from": "the substrate's own line", "eV": {"r²SCAN": 0.17, "HSE06": 0.19, "PBEsol": 0.16}, "initial-state_part_in_r²SCAN_eV": 0.24, "final-state_part_in_r²SCAN_eV": -0.07}], "in_r²SCAN": {"bader_charge_without_and_with_the_hole_e": [3.17, 3.25], "correction_for_the_hole's_images_already_included_eV": 1.91}}, {"line": "O 1s", "atom": "O7", "which_is": "O bonded to 2 Si", "atoms_like_it_with_itself": 8, "bond_lengths_ang": {"Si": [1.61, 1.61]}, "height_over_the_clean_face's_outermost_heavy_atom_ang": -2.3, "binding_energy_eV": {"r²SCAN": 538.48, "HSE06": 538.45, "PBEsol": 538.44}, "shifts": [{"from": "the substrate's own line", "eV": {"r²SCAN": 0.03, "HSE06": 0.03, "PBEsol": 0.03}, "initial-state_part_in_r²SCAN_eV": -0.01, "final-state_part_in_r²SCAN_eV": 0.04}], "in_r²SCAN": {"bader_charge_without_and_with_the_hole_e": [-1.62, -0.9], "correction_for_the_hole's_images_already_included_eV": 1.91}}, {"line": "O 1s", "atom": "O8", "which_is": "O bonded to 2 Si", "atoms_like_it_with_itself": 8, "bond_lengths_ang": {"Si": [1.61, 1.62]}, "height_over_the_clean_face's_outermost_heavy_atom_ang": -2.9, "binding_energy_eV": {"r²SCAN": 538.46, "HSE06": 538.41, "PBEsol": 538.4}, "why_no_shift": "In this thin slab it's one of the atoms that set the substrate's own line.", "in_r²SCAN": {"bader_charge_without_and_with_the_hole_e": [-1.62, -0.9], "range_of_the_like_atoms'_initial-state_shifts_from_this_one_eV": [0.0, 0.05], "correction_for_the_hole's_images_already_included_eV": 1.9}}], "agreement_of_the_functionals": {"shifts_whose_sign_they_agree_on": 2, "shifts_whose_sign_they_disagree_on": 0, "other_shifts_within_0.1_eV_of_zero_in_one_or_more": 2, "their_mean_span": "0.01 eV, where the shifts are nearly zero"}, "structure": {"about": "In Å, with z along the outward normal. The atoms with lines are numbered, and the slab's nearest atoms follow.", "cell_ang": [[12.857, 0.0, 0.0], [-2.052, 12.692, 0.0], [0.0, 0.0, 19.0]], "atoms": ["Cl1 0.00 0.00 0.00", "Si2 0.28 0.69 -1.87", "O3 1.60 1.62 -1.86", "Si4 -6.58 -0.80 -2.92", "Cl5 0.03 -3.68 -0.45", "Si6 0.10 -4.27 -2.38", "O7 -4.73 4.73 -2.34", "O8 -3.29 2.65 -2.93", "O 0.74 -3.12 -3.30", "Si -2.25 1.49 -3.35", "Si -5.98 4.66 -3.35", "Si 2.55 2.37 -2.92", "O -1.38 -4.63 -2.91", "O -6.43 0.76 -2.52", "O 1.02 -5.59 -2.52", "O -1.00 1.56 -2.34", "Si -3.45 3.87 -1.87", "O -7.53 -1.56 -1.86", "O -7.25 -0.97 -4.38", "O 0.43 -0.52 -2.93", "O -5.11 -1.46 -2.91", "O 1.88 2.21 -4.38", "O -7.02 5.82 -2.93", "O -1.76 1.74 -4.87", "O -2.99 0.05 -3.30", "O 4.02 1.71 -2.91", "O 2.70 3.93 -2.52", "O -2.13 4.79 -1.86", "O -5.49 4.91 -4.87", "O -6.71 3.23 -3.30", "Cl -3.73 3.18 0.00", "Si -7.05 -0.36 -5.86"]}, "run_times": ["the ground state of a slab in VASP, in PBEsol and then r²SCAN and then HSE06, with its answer to a field (104 atoms): 782 s on 16 vCPUs (Intel Xeon).", "a core hole of a slab in VASP, in PBEsol and then r²SCAN and then HSE06, 10 runs (104 atoms): 653 to 940 s each on 16 vCPUs (AMD EPYC)."]}